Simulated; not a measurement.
{"formula": "Ag8SiS6", "space_group": "Pna2_1", "property": "the band gap as a Kohn–Sham gap plus an explicit derivative discontinuity", "method": {"name": "the GLLB-SC potential, starting from the crystal as relaxed in r²SCAN", "program": "GPAW 26.7.0", "run_in": "GLLB-SC", "in_general": "Kuisma and colleagues' potential (2010) models exact exchange, and jumps when an electron is added. It runs self-consistently on the ground state's structure, in any antiferromagnetic order, without spin–orbit coupling. Against measured gaps (Tran and Blaha's list, 2017), at measured cells, ours err by 0.35 eV without bias for 29 common s–p semiconductors. They average 0.8 eV too high for 19 wide-gap insulators, and 0.9 too low for four copper(I) compounds. GPAW gives the levels and the discontinuity, and our own scripts find the band edges. Any check in JDFTx uses pseudopotentials from an atomic solver of our own, since it can't read GPAW's files."}, "structure": {"cell": {"a": 15.084, "b": 7.463, "c": 10.571}, "sites": [["Ag", "4a", 0.0125, 0.0155, 0], ["Ag", "4a", 0.0611, 0.2333, 0.2249], ["Ag", "4a", 0.0684, 0.5717, 0.9063], ["Ag", "4a", 0.0888, 0.607, 0.5813], ["Ag", "4a", 0.1325, 0.2682, 0.7569], ["Ag", "4a", 0.2243, 1.0028, 0.9708], ["Ag", "4a", 0.2308, 0.8765, 0.5767], ["Ag", "4a", 0.2404, 0.6299, 0.7915], ["Si", "4a", 0.1233, 0.732, 0.2378], ["S", "4a", 0.0075, 0.7275, 0.1214], ["S", "4a", 0.1137, 0.8259, 0.7559], ["S", "4a", 0.1214, 0.502, 0.3589], ["S", "4a", 0.1204, 0.269, -0.0058], ["S", "4a", 0.1275, 0.9642, 0.3579], ["S", "4a", 0.236, 0.728, 0.1166]], "relaxed_in": "r²SCAN", "starting_structure": "a measured one from the Crystallography Open Database"}, "values": {"band_gap_in_GLLB-SC_in_eV": 1.5, "excess_of_the_least_direct_gap_over_the_band_gap_in_GLLB-SC_in_eV": 0}, "notes_on_the_results": {"notes": ["Band gap in GLLB-SC, by GPAW, on the structure that r²SCAN gave: 1.50 eV, direct, at Γ.", "The Kohn–Sham levels lie 1.04 eV apart, and the derivative discontinuity raises the empty ones by 0.47 eV.", "Band gap in r²SCAN itself, by our DFT code in the ground state: 1.08 eV, direct, at Γ."]}, "run_times": {"this_calculation": ["GPAW, GLLB-SC ground state and band-edge search (60 atoms, 12 k-points): 3.4 h on 32 vCPUs (AMD EPYC)."]}}